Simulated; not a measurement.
{"formula": "Y3Ir2Pd", "space_group": "P4/mmm", "property": "orbital make-up of the electronic states", "method": {"name": "r²SCAN, with Löwdin's projections of the states", "program": "our DFT code", "known_error": "In our tests on 61 crystals, our DFT code and VASP agreed within 0.05 eV on a centre and 1 point on a share nine times in ten, but another choice of orbitals often changes a share by 10 to 60% of itself, and typically moves a centre by 0.1 eV, or by 0.3 for an early metal's d and 0.7 for a metal's p."}, "notes": ["Our DFT code projects the states on free atoms' orbitals, made orthogonal by Löwdin's method, and our own script averages over energy, so counts and shares are approximate.", "A shell's centre is the mean energy of the middle 80% of its filled states, over all its element's atoms, and its marks are the means around their 10% and 90% points. Its count includes its share of the bonds, so a formally empty shell has one too.", "Energies are from the Fermi level, and states are counted down to −12 eV, or −17 for Y 4d. A shell may have gaps between its marks, so its centre is a mean and needn't be a level. Weight in a distant band can pull a mark far out, and the centre too.", "Densities of states are of both spins, and are converged to about 5%, except beside narrow peaks and in dips. Those at the Fermi level are averaged over about 0.1 eV, so beside a steep edge they take in its tail.", "The rest of the states lies in shells that aren't named, such as most elements' outer s, or in no orbital, as between the atoms. Most metals' empty p shells aren't projected on, so their neighbours' counts and shares take in part of that weight.", "The d shell of Y is wide enough to take in part of the neighbours' states, so its weight in the filled states and at the Fermi level can be too high.", "These states are calculated without spin–orbit coupling, which would split Ir 5d."], "caution": "The crystal's structure or ground state is in some doubt; see the notes after the results.", "structure": {"cell": {"a": 3.403, "c": 10.59}, "sites": [["Y", "1a", 0, 0, 0], ["Y", "2g", 0, 0, 0.3257], ["Ir", "2h", 0.5, 0.5, 0.1665], ["Pd", "1d", 0.5, 0.5, 0.5]], "relaxed_in": "r²SCAN", "starting_structure": "a calculated one from the Alexandria database"}, "values": {"filled_shells": {"Y 4d": {"electrons_per_atom": 2.1, "centre_eV": -2.87, "lower_mark_eV": -4.5, "upper_mark_eV": -0.8}, "Ir 5d": {"electrons_per_atom": 8.1, "centre_eV": -2.69, "lower_mark_eV": -3.9, "upper_mark_eV": -1.6}, "Pd 4d": {"electrons_per_atom": 9.3, "centre_eV": -3.39, "lower_mark_eV": -4.1, "upper_mark_eV": -2.3}}, "states_at_the_fermi_level_per_eV_per_atom": 0.38, "mean_states_per_eV_per_atom_in_ranges_from_the_fermi_level": {"−1.5 to 0 eV": 0.39, "−0.3 to 0 eV": 0.35, "0 to 0.3 eV": 0.55, "0 to 1.5 eV": 0.66}, "shares_at_the_fermi_level_percent": {"Y 4d": 39, "Ir 5d": 32, "Pd 4d": 5, "the rest": 23}, "states_at_the_fermi_level_per_eV_per_atom_of_its_element": {"Y 4d": 0.3, "Ir 5d": 0.36, "Pd 4d": 0.12}}, "ground_state": {"method": "r²SCAN", "program": "our DFT code", "energy_above_hull_meV_per_atom": 13, "magnetic_order": "antiferromagnetic", "kind_of_order_is_decided_in_this_method": false}, "notes_on_the_results": {"notes": ["Within 1.5 eV of the Fermi level the density of states, per eV and atom and averaged over about 0.1 eV, is highest (0.94) at the upper end of that range. Within 1.5 eV of the Fermi level it is lowest (0.22) at −0.40 eV.", "The remaining notes are on the crystal's structure and ground state.", "Another structure of this formula, one from Alexandria in space group Cmmm, lies 5 meV per atom below the crystal.", "The magnetic order is undecided, since the lowest states are too close to rank with confidence. DFT often gives a metal weak moments that the real one lacks, so this one's may not be real."]}, "run_times": {"this_property": ["Our DFT code, r²SCAN single point with density of states, 2 runs (12 atoms, 1,444-point k-mesh for the density of states, spin-polarised): 31 s (768 k-points) and 67 s (300 k-points) on 16 vCPUs."]}}